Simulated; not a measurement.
{"formula": "Ta4FeSi3", "space_group": "I4/mcm", "property": "electric field gradients and quadrupole couplings", "method": {"name": "r²SCAN", "program": "dft", "known_error": "In our tests on 74 crystals, none a known magnet or with a U, 83 quadrupole couplings lay typically 10% from the measured ones, but small ones can be far off, and in four salts with nearly degenerate d orbitals Fe's Mössbauer splittings were mostly 1.6 to 3 times too large."}, "notes": ["The gradients are for atoms at rest. Vzz is the tensor's principal value of largest size. A coupling is the size of eQVzz/h, for the isotope's tabulated quadrupole moment Q (Stone, IAEA, INDC(NDS)-0833, 2021). A site's number counts its element's sites in the structure's order.", "Spin–orbit coupling is left out, which can move the gradients at and beside Ta. In our tests it moved some heavy elements' by next to nothing, and Bi's in Bi₂Se₃ by over half.", "The gradients are those of the magnetic state, whose order, uneven filling of the orbitals or slight distortion can give a site a gradient or an asymmetry that the structure's symmetry forbids. Where it makes a site's atoms differ, the largest is given. An NQR line leaves out the hyperfine field of that order, which would split it.", "The remaining notes are on the crystal's structure and ground state.", "r²SCAN puts the magnetic metals Cr, Fe and Co too low in energy beside many of their compounds, so one that has been made can seem unstable, most of all where that element is among its competing phases.", "r²SCAN can give a metal moments that are too large, or that the real one lacks, and can choose the wrong order."], "caution": "Some of these results are doubtful; see the notes after them.", "values": {"sites": {"Ta": {"Vzz_1e21_V_per_m2": 10.9, "asymmetry": 0.12, "Vzz_axis": "at right angles to c", "isotope": "181Ta", "quadrupole_coupling_size_MHz": 832, "highest_NQR_line_MHz": 178}, "Fe": {"Vzz_1e21_V_per_m2": -4.49, "asymmetry": 0.0}, "Si1": {"Vzz_1e21_V_per_m2": 3.42, "asymmetry": 0.0}, "Si2": {"Vzz_1e21_V_per_m2": 2.15, "asymmetry": 0.03}}}, "structure": {"cell": {"a": 9.891, "c": 4.882}, "sites": [["Ta", "16k", 0.0821, 0.2169, 0], ["Fe", "4b", 0, 0.5, 0.25], ["Si", "4a", 0, 0, 0.25], ["Si", "8h", 0.1535, 0.6535, 0]], "relaxed_in": "r²SCAN", "starting_structure": "a calculated one from the Alexandria database"}, "ground_state": {"method": "r²SCAN", "program": "dft", "energy_above_hull_meV_per_atom": 55, "magnetic_order": "ferromagnetic"}, "notes_on_the_results": {"notes": ["Among the atoms of Ta, Vzz lies along 4 different directions.", "By Löwdin's projections, Ta's d orbitals hold 4.25 electrons, and dxy + dx²−y² − (dxz + dyz)/2 − dz² is +0.09, with z along the axis of Vzz. These counts move charge from anions to cations, so they compare only between sites with like neighbours, and to about 0.03 electron. A positive imbalance makes Vzz more positive, but uneven p orbitals, which aren't counted, often outweigh it.", "At Fe, Si1 and Si2, a coarser mesh of k-points may change the gradient by up to a quarter, or by 0.04 × 10²¹ V/m² where it is small."]}, "run_times": {"this_property": ["r²SCAN single point with electric field gradients, 2 runs (16 atoms, spin-polarised): 25 s (1,029 k-points) and 35 s (360 k-points) on 16 vCPUs.", "r²SCAN single point (16 atoms, 384 k-points, spin-polarised): 18 s on 16 vCPUs (AMD EPYC).", "Together these used 21 vCPU-minutes."]}}